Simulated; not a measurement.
{"formula": "Ca12Al14O33", "space_group": "I-4", "property": "a calculation that gave no result", "of": "a U for most anions' p and metals' d shells, and the gap", "method": {"name": "ACBN0, starting from the crystal as relaxed in r²SCAN", "program": "Octopus 16.4", "in_general": "ACBN0 gives most anions' p shells and most metals' filled or filling d shells a U, from their Hartree–Fock energy, self-consistently in PBEsol without spin–orbit coupling. Its orbitals aren't orthogonalised, which can change gaps by 1 eV. A magnet starts from its ground state's order, and its orbitals' states aren't searched. On 67 crystals, four magnetic, our tests missed measured gaps by 0.5 eV on average, and by up to 2.4. Our own scripts read the gaps from them.", "caveats": ["The real crystal has an extra oxide ion in a sixth of its cages, at random. This is an ordered model of it."]}, "notes": ["Its times may leave out other runs that it had begun."], "structure": {"cell": {"a": 12.002, "c": 11.903}, "sites": [["Ca", "4e", 0, 0, 0.3213], ["Ca", "4f", 0, 0.5, 0.5144], ["Ca", "8g", 0.1113, 0.2468, 0.1227], ["Ca", "8g", 0.1352, 0.7543, 0.6232], ["Al", "2a", 0, 0, 0], ["Al", "2c", 0, 0.5, 0.25], ["Al", "8g", 0.0165, 0.7692, 0.8567], ["Al", "8g", 0.0181, 0.7304, 0.3925], ["Al", "8g", 0.1259, 0.2504, 0.6256], ["O", "2b", 0, 0, 0.5], ["O", "8g", 0.0353, 0.192, 0.7232], ["O", "8g", 0.0373, 0.308, 0.5249], ["O", "8g", 0.058, 0.5972, 0.3411], ["O", "8g", 0.0594, 0.8932, 0.9207], ["O", "8g", 0.0675, 0.3181, 0.9364], ["O", "8g", 0.0691, 0.1938, 0.3068], ["O", "8g", 0.1473, 0.7114, 0.816], ["O", "8g", 0.1534, 0.7797, 0.4273]], "relaxed_in": "r²SCAN", "starting_structure": "a calculated one from the Alexandria database"}, "notes_on_the_results": {"notes": ["The calculation was stopped at our limit on time or memory, which doesn't show that ACBN0 fails here."]}, "run_times": {"this_calculation": ["Octopus, PBEsol ACBN0 self-consistent DFT+U ground state, unfinished (59 atoms, 2×2×2 k-mesh, 62×62×62 real-space grid): 5.8 h on 32 vCPUs (Intel Xeon)."]}}